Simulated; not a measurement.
{"formula": "NiIr", "space_group": "C2/m", "property": "electric field gradients and quadrupole couplings", "method": {"name": "r²SCAN", "program": "our DFT code", "known_error": "These runs use's own PAW data, which differ from the ground state's."}, "notes": ["The gradients are for atoms at rest. Vzz is the tensor's principal value of largest size. A coupling is the size of eQVzz/h, for the isotope's tabulated quadrupole moment Q (Stone, IAEA, INDC(NDS)-0833, 2021).", "Spin–orbit coupling is left out, which can move the gradients at and beside Ir. In our tests it moved some heavy elements' by next to nothing, and Bi's in Bi₂Se₃ by over half."], "caution": "Some of these results are doubtful; see the notes after them.", "values": {"sites": {"Ni": {"Vzz_1e21_V_per_m2": 2.37, "asymmetry": 0.66, "isotope": "61Ni", "quadrupole_coupling_size_MHz": 9.28, "highest_NQR_line_MHz": 4.97}, "Ir": {"Vzz_1e21_V_per_m2": 6.21, "asymmetry": 0.78, "Vzz_axis": "at 90° to its shortest bond (to Ni)", "isotope": "191Ir", "quadrupole_coupling_size_MHz": 122, "highest_NQR_line_MHz": 67.1}}}, "structure": {"cell": {"a": 8.653, "b": 2.677, "c": 4.375, "beta": 100.74}, "sites": [["Ni", "4i", 0.1258, 0, 0.3843], ["Ir", "4i", 0.3752, 0, 0.1208]], "relaxed_in": "r²SCAN", "starting_structure": "a calculated one from the Alexandria database"}, "ground_state": {"method": "r²SCAN", "program": "our DFT code", "energy_above_hull_meV_per_atom": 27, "magnetic_order": "none", "kind_of_order_is_decided_in_this_method": false}, "notes_on_the_results": {"notes": ["By Löwdin's projections in our DFT code, Ir's d orbitals hold 7.92 electrons, and dxy + dx²−y² − (dxz + dyz)/2 − dz² is +0.14, with z along the axis of Vzz. These counts move charge from anions to cations, so they compare only between sites with like neighbours, and to about 0.03 electron. A positive imbalance makes Vzz more positive, but uneven p orbitals, which aren't counted, often outweigh it.", "The gradient at Ir is less sure than the known error says.", "The gradient at Ni is less sure than the known error says. In our repeats of gradients over 0.3 × 10²¹ V/m² that passed our other checks, our DFT code's and VASP's sizes differed by over a quarter at 17 of 48 sites of Ni, against 4% of the sites of most other elements.", "At Ni, a coarser mesh of k-points may change the gradient by up to a quarter, or by 0.04 × 10²¹ V/m² where it is small.", "The remaining notes are on the crystal's structure and ground state.", "The crystal lies 27 meV per atom above another structure of this formula, one from Alexandria in space group I4_1/amd."]}, "run_times": {"this_property": ["Our DFT code, r²SCAN single point with electric field gradients (4 atoms, 21,296 k-points): 55 s on 16 vCPUs (Intel Xeon).", "Our DFT code, r²SCAN single point with electric field gradients on a coarser k-mesh as a check (4 atoms, 8,192 k-points): 1.9 min on 4 vCPUs (Intel Xeon).", "Our DFT code, r²SCAN single point (4 atoms, 4,320 k-points): 13 s on 16 vCPUs (AMD EPYC).", "Together these used 26 vCPU-minutes."]}}